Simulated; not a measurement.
{"formula": "Y6Mg5In", "space_group": "Cmmm", "property": "optical response and colour of a metal", "method": {"name": "r²SCAN", "program": "dft", "known_error": "In our tests on 21 metals, its reflectance near 633 nm missed the measured one by 4 percentage points in the median, but by 19 to 28 in copper, TiN and AuAl₂, and in an earlier test by 38 in VN."}, "notes": ["The spectrum is that of independent particles, without local fields or spin–orbit coupling. The free electrons' damping isn't calculated, but taken as 0.1 eV. The transitions between bands are smeared by 0.1 eV, and their lifetimes, which would smooth peaks and dips, are left out.", "A reflectance is a flat surface's at normal incidence, and the colour is that of its mirror reflection in daylight. They and ε are means over polarisations. The film is free-standing and has that mean ε, and the sunlight is AM1.5G. The sphere is far smaller than the wavelength, and a value for a range is a mean over photon energy. The dip is the lowest clear local minimum from 390 to 750 nm, and its place is only rough.", "The lowest plasmon is taken as the first energy at which ε₁ rises through zero with an ε₂ under 2, or under 5 if that zero is sharp. The strongest peak of energy loss can lie far higher. Over 8 eV ε₁ often grazes zero, so the plasmon can be many eV wide, and another zero could have counted. Its energy hasn't been tested against measurement."], "structure": {"cell": {"a": 5.375, "b": 16.15, "c": 7.578}, "sites": [["Y", "4k", 0, 0, 0.2514], ["Y", "8n", 0, 0.3342, 0.2501], ["Mg", "2b", 0.5, 0, 0], ["Mg", "4i", 0, 0.1669, 0], ["Mg", "4j", 0, 0.171, 0.5], ["In", "2c", 0.5, 0, 0.5]], "relaxed_in": "r²SCAN", "starting_structure": "a calculated one from the Alexandria database"}, "values": {"unscreened_plasma_energy_of_free_electrons_eV": 3.02, "least_unscreened_plasma_energy_over_polarisations_eV": 2.79, "polarisation_of_plasmon_and_onset": "along a", "lowest_plasmon_eV": 11.69, "interband_onset_eV": null, "reflectance_percent": {"450 nm": 52, "550 nm": 53, "633 nm": 54, "650 nm": 54}, "permittivity_at_633_nm": {"ε1": -1.5, "ε2": 18}, "dip_in_reflectance": {"wavelength_nm": 490, "reflectance_percent": 51}, "interband_ε2": {"0.5 eV": 24, "0.75 eV": 21, "1 eV": 17, "1.25 eV": 20, "1.5 eV": 25, "2 eV": 18, "3 eV": 12, "5 eV": 5.7}, "plasmonic_quality_−ε1/ε2_at_633_nm": 0.08, "colour_CIELAB": {"L*": 78, "a*": 1, "b*": 0, "C*": 1}, "sunlight_absorbed_by_an_opaque_piece_percent": 46, "daylight_through_a_10_nm_film_percent": 28, "width_of_hyperbolic_range_eV": 0.0, "absorption_of_a_small_sphere_in_water_um2_per_um3": {"400 to 700 nm": 18, "700 to 1350 nm": 5.9}, "mean_interband_ε2_from_800_to_2500_nm": 20}, "ground_state": {"method": "r²SCAN", "program": "dft", "energy_above_hull_meV_per_atom": 0, "magnetic_order": "none"}, "notes_on_the_results": {"notes": ["The free electrons' plasma energy is 3.02 eV (3.3 along a, 2.9 along b and 2.8 along c). The plasmon is given for light polarised along a, where the crystal conducts best. That polarisation's ε₁ first rises through zero at 0.97 eV, but with an ε₂ of 17 that is too damped to count as a plasmon. The lowest zero that is sharp, or has little loss, is the plasmon at 11.69 eV.", "Up to 8 eV, the mean ε₂ of the transitions between bands has local peaks of 25 at 1.5 eV and 5.9 at 5.2 eV. For light polarised along a, the ε₂ of the transitions between bands is already over 1 at 0.3 eV, the lowest energy that is looked at, so no onset is given. A clear window, in which it stays under 1 just above the plasmon, is looked for only where the plasmon lies under 5 eV.", "Between 0.5 and 5 eV, a small sphere of it in water absorbs with its most prominent peak at 4.24 eV, where its cross-section for each volume is 110 μm² per μm³ and ε is −2.4 + 3.5i. The sphere's plasmon needs ε₁ near −3.5 and a small ε₂.", "From 4.70 eV to 4.95 eV, ε₁ is negative for one polarisation and positive for another, and that is the widest of several such stretches. But to count as hyperbolic it has to be larger in size than ε₂ in both, and no such range is 0.05 eV wide. Within that stretch it comes nearest at 4.84 eV, where ε is 0.31 + 5.2i along a, 0.05 + 5.3i along b and −0.67 + 5.5i along c."]}, "run_times": {"this_property": ["r²SCAN single point with independent-particle optics (12 atoms, 200 k-points, 100-point k-mesh for the optics, 186 bands, k·p interpolation between the k-points): 2.1 min on 4 vCPUs (AMD EPYC)."]}}